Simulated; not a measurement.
{"formula": "Ni2AlSi", "space_group": "P2_1", "property": "plasma frequency and Fermi velocity", "method": {"name": "r²SCAN", "program": "The DFT code and BoltzTraP2 26.3.1", "known_error": "In our tests on 28 metals, its plasma frequencies missed the measured ones by 13% in the median and were mostly too high, most of all in the magnets Fe and FeSn, at 1.7 and 2.6 times the measured."}, "notes": ["BoltzTraP2 interpolated the bands from 611 irreducible k-points. The sums over the Fermi surface are at 300 K, without spin–orbit coupling. The plasma frequency is Drude's, unscreened. All electrons are taken to have one mean free path λ, which isn't calculated. Correlations that make electrons heavier are left out."], "structure": {"cell": {"a": 4.476, "b": 4.536, "c": 4.517, "beta": 91.87}, "sites": [["Ni", "2a", 0.0953, 0, 0.159], ["Ni", "2a", 0.3871, 0.7897, 0.6408], ["Al", "2a", 0.406, 0.2914, 0.847], ["Si", "2a", 0.1012, 0.4876, 0.3396]], "relaxed_in": "r²SCAN", "starting_structure": "a calculated one from the Materials Project"}, "values": {"plasma_frequency_eV": 4.2, "rms_fermi_velocity_1e5_m_per_s": 4.64, "resistivity_times_mean_free_path_1e-16_ohm_m2": 14.5, "lowest_plasma_frequency_eV": 4.0, "highest_plasma_frequency_eV": 4.34, "resistivity_times_mean_free_path_along_best_axis_1e-16_ohm_m2": 13.5, "resistivity_times_mean_free_path_along_worst_axis_1e-16_ohm_m2": 16.6}, "ground_state": {"method": "r²SCAN", "program": "dft", "energy_above_hull_meV_per_atom": 12, "magnetic_order": "none"}, "notes_on_the_results": {"notes": ["The plasma frequency is 4.34 eV at 15° from [10−1], 4.27 along b and 4.00 at 15° from [101], with a root mean square of 4.20. On their own k-mesh, these sums have 0.36 states per eV and atom at the Fermi level.", "The resistivity times λ is 13.5 × 10⁻¹⁶ Ω m² along b, 13.7 at 10° from [10−1] and 16.6 at 11° from [101], with a harmonic mean of 14.5.", "The remaining notes are on the crystal's structure and ground state.", "The crystal lies 12 meV per atom above another structure of this formula, one from Alexandria in space group P6_3/mmc."]}, "run_times": {"this_property": ["r²SCAN single point with band energies, 3 runs (8 atoms, 490 k-points): from 11 s (bands at 224 k-points) to 13 s (bands at 320 k-points) on 16 vCPUs (AMD EPYC), summing to 36 s.", "BoltzTraP2, band interpolation and Boltzmann transport, 2 runs (8 atoms): 3 s (2 bands, 224 irreducible k-points) and 3 s (3 bands, 611 irreducible k-points) on 4 vCPUs (AMD EPYC).", "Together these used 10 vCPU-minutes."]}}